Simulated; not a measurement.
{"formula": "Na2AuSb", "space_group": "Cmcm", "property": "band gap under pressure", "method": {"name": "r²SCAN+rVV10, from cells of slightly less and more volume with the shape and atoms relaxed, at 0 K", "program": "dft", "known_error": "In our tests of r²SCAN on nine mostly stiff crystals without moments, the gap's dE/d ln V was on average 1.0 eV from the measured one and its dE/dP 7 meV per GPa, though a soft crystal's error per GPa can be many times that."}, "notes": ["The slopes leave out spin–orbit coupling, which can change them.", "The remaining notes are on the crystal's structure and ground state.", "Without spin–orbit coupling, a narrow gap in r²SCAN+rVV10 of a compound of Sb, Te, Hg or Tl can be too wide as well as too narrow.", "With spin–orbit coupling a gap in r²SCAN+rVV10 is usually too narrow, so it needn't be nearer the real one than the gap without."], "caution": "Some of these results are doubtful; see the notes after them.", "structure": {"cell": {"a": 9.181, "b": 7.519, "c": 5.82}, "sites": [["Na", "8g", 0.1784, 0.3365, 0.25], ["Au", "4a", 0, 0, 0], ["Sb", "4c", 0, 0.7019, 0.25]], "relaxed_in": "r²SCAN+rVV10", "starting_structure": "a measured one from the Crystallography Open Database"}, "values": {"gap_slope_with_pressure_meV_per_GPa": null, "gap_slope_with_log_volume_eV": null, "least_direct_gap_slope_with_log_volume_eV": 0.15, "hydrostatic_bulk_modulus_GPa": 29.8}, "ground_state": {"method": "r²SCAN+rVV10", "program": "dft", "energy_above_hull_meV_per_atom": 0, "band_gap_eV": 0.5, "band_gap_with_spin_orbit_eV": 0.35, "magnetic_order": "none"}, "notes_on_the_results": {"notes": ["With 2% less and more volume (steps of 0.02 in ln V), and the shape and atoms relaxed, the pressure changes by +0.62 and −0.57 GPa, which is a bulk modulus of 29.8 GPa. Each 1% of volume changes a by 0.43%, b by 0.22% and c by 0.36%.", "The r²SCAN+rVV10 gap changes by −42 meV when squeezed and by +10 meV when stretched. Those make no single slope, as the top of the valence bands moves to another k-point when squeezed. The squeezed side alone gives a dE/d ln V of 2.12 eV and the stretched side 0.51, and neither counts as a result.", "The least direct gap changes by −3 meV when squeezed and by +3 meV when stretched, so its dE/d ln V is 0.15 eV and its dE/dP is −5.1 meV per GPa.", "A slope of under 1 eV in the volume is within the method's error, so even its sign is unsure."]}, "run_times": {"this_property": ["r²SCAN+rVV10 relaxation in a fixed cell, 8 runs (8 atoms, 192 k-points): from 5 s (1 step) to 14 s (3 steps) on 16 vCPUs (AMD EPYC), summing to 74 s.", "r²SCAN+rVV10 single point with band energies, 3 runs (8 atoms, bands at 35 k-points): from 13 s (144 k-points) to 15 s (120 k-points) on 4 vCPUs (AMD EPYC), summing to 42 s.", "Together these used 23 vCPU-minutes."]}}